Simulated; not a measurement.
{"formula": "Tl2GeBr2F2", "space_group": "I4/mmm", "property": "spin–orbit splittings at the band edges", "method": {"name": "r²SCAN with spin–orbit coupling", "program": "dft", "known_error": "In our tests on 11 semiconductors with no atom heavier than tellurium, r²SCAN's split-off energies were typically 5% under the measured ones (in Carrier and Wei, arXiv:cond-mat/0403409), while its gaps are usually too narrow, and its spin splittings have had only one test against measurement (Sakano et al., arXiv:1205.3005)."}, "notes": ["The bands, and so the gap, were made self-consistent with spin–orbit coupling, with no atom moved.", "The crystal has an inversion, which with time reversal keeps every level twofold, so no band's spins are split.", "Coordinates of k are in the reciprocal axes of the conventional cell.", "The remaining notes are on the crystal's structure and ground state.", "Without spin–orbit coupling, the gap in r²SCAN of a halide of Tl or Pb is typically about 10% too narrow.", "With spin–orbit coupling a gap in r²SCAN is usually too narrow, so it needn't be nearer the real one than the gap without."], "structure": {"cell": {"a": 4.535, "c": 16.675}, "sites": [["Tl", "4e", 0, 0, 0.3737], ["Ge", "2a", 0, 0, 0], ["Br", "4e", 0, 0, 0.172], ["F", "4c", 0, 0.5, 0]], "relaxed_in": "r²SCAN", "starting_structure": "a calculated one from the Open Quantum Materials Database"}, "values": {"r²SCAN_gap_without_the_coupling_eV": 2.61, "r²SCAN_gap_with_the_coupling_eV": 2.5, "valence_top_at": "zone-boundary point k = (0.5, 0.5, 0)", "conduction_bottom_at": "near k = (0.5, 0.2, 0.49)", "valence_spin_splitting_meV": 0, "valence_spin_splitting_coefficient_α_eV_Å": 0, "conduction_spin_splitting_meV": 0, "conduction_spin_splitting_coefficient_α_eV_Å": 0}, "ground_state": {"method": "r²SCAN", "program": "dft", "energy_above_hull_meV_per_atom": 129, "magnetic_order": "none"}, "notes_on_the_results": {"notes": ["Without the coupling, neither edge is a threefold level that lies clear of the other bands, so no split-off energy is given."]}, "run_times": {"this_property": ["r²SCAN+SOC single point with band energies (7 atoms, 75 k-points, with a search for the band edges over many further k-points): 8 s on 16 vCPUs (Intel Xeon)."]}}